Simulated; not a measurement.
{"material": "amorphous Si₁O₁.₄₅N₀.₃₆ on GaN", "family": "amorphous insulators on GaN and silicon carbide", "design": {"channel": "GaN", "host": "Si", "guest": null, "share": 0.3, "nitrogen": 0.2}, "what": "one periodic stack of amorphous Si₁O₁.₄₅N₀.₃₆ and GaN(0001), with two interfaces", "formula": "Ga120H18N138O72Si45", "method": "Quenched from the melt with the learned potential PET-MAD, and partly relaxed in r²SCAN with the channel's inner planes held. The barriers use this stack's line-up, HSE06 edges for the channel, and dielectric-dependent PBE0 edges for the vibrating glass. The channel is two mirrored halves, whose backs are capped with hydrogen and face each other across a gap.", "check_against_measurements": {"summary": "Barriers for holes were compared with 18 photoemission values from three groups, mostly of simple oxides on GaN. A change of insulator within one group's values was 0.63 eV off, against 1.03 eV for predicting no change, but among the metal oxides alone it was hardly better than predicting no change. Barriers for electrons failed the same check (1.6 eV off, no better than no change), and oxynitrides, the interface's own dipole and the other properties are unchecked.", "properties": {"barrier for holes": {"bar": "missed, with an error in a change of 0.63 eV, where 0.5 was allowed and predicting no change gives 1.03", "least_change_taken_as_resolved": "0.65 eV"}}, "failed": {"barrier for electrons": "an error in a change of 1.63 eV, against a bar of 0.50 and 1.60 for predicting no change"}}, "known_limit": "Against 12 measured cases on GaN and SiC, ten of this method's conduction edges were within about 0.8 eV, as often high as low. MgO's was about 3 eV too low, and that of an oxide of Al and Ti 1.5 eV too high. So a change in the barrier for electrons between insulators was no better than predicting none.", "caveats": ["By our own rule, a cell is partly crystallised if its cations' strongest Bragg peak is over half a perfect crystal's. Glassy ones have 0.15 to 0.4 of it, and some lie between.", "The hybrid's gaps of these glasses can miss those of real films by about 2 eV either way. Silica's is 9.9 eV against a measured 8.9 (Afanas'ev and Stesmans, 2000), and MgO's barriers on GaN are 2.3 eV for holes and 0.1 for electrons, against a measured 1.2 and 2.8 (Supardan and colleagues, 2019)."], "against_photoemission": "This very pair wasn't compared. In the check's SiO₂ on GaN, the barrier for holes is within 0.1 eV of the median of 2 series of measurements (whose values span 1.2 eV). Nitrogen moves the valence edge, and this design may miss by another amount.", "quench_ps": 13.8, "partly_crystallised": false, "strongest_bragg_peak_of_the_cations": 0.173, "barriers_ev": {"electrons": null, "holes": null}, "r2scan_gap_at_one_k_point_ev": 0.269, "largest_force_left_ev_angstrom": 0.1, "structure_from_learned_potential": {"lattice_angstrom": [[9.567, 5.524, 0.0], [-9.567, 5.524, 0.0], [0.0, 0.0, 47.791]], "sites_fractional": [["Ga", 0.0017, 0.5025, 0.5821], ["Ga", 0.1732, 0.8417, 0.5877], ["Ga", 0.0013, 0.9985, 0.5868], ["Ga", 0.1455, 0.3189, 0.5875], ["Ga", 0.3186, 0.6579, 0.589], ["Ga", 0.3349, 0.1711, 0.587], ["Ga", 0.4981, 0.5007, 0.5841], ["Ga", 0.6591, 0.8265, 0.5881], ["Ga", 0.5207, 0.0029, 0.5906], ["Ga", 0.6642, 0.328, 0.5845], ["Ga", 0.8318, 0.6679, 0.5842], ["Ga", 0.8181, 0.1507, 0.5931], ["N", 0.1638, 0.6727, 0.5728], ["N", 0.3464, 0.0069, 0.5759], ["N", 0.165, 0.1641, 0.5736], ["N", 0.3221, 0.4904, 0.5761], ["N", 0.4885, 0.8223, 0.575], ["N", 0.5006, 0.3356, 0.5724], ["N", 0.6627, 0.6646, 0.5717], ["N", 0.8322, 0.9944, 0.5753], ["N", 0.6707, 0.1689, 0.5723], ["N", 0.8319, 0.4988, 0.5739], ["N", 0.0033, 0.8352, 0.5737], ["N", 0.9893, 0.3314, 0.5734], ["Ga", 0.1676, 0.6688, 0.532], ["Ga", 0.3371, 0.0017, 0.534], ["Ga", 0.1665, 0.1662, 0.5326], ["Ga", 0.3312, 0.499, 0.5334], ["Ga", 0.4983, 0.8323, 0.5338], ["Ga", 0.4999, 0.3333, 0.5319], ["Ga", 0.666, 0.6675, 0.5318], ["Ga", 0.833, 1.0, 0.5339], ["Ga", 0.6676, 0.1658, 0.5326], ["Ga", 0.8325, 0.4994, 0.532], ["Ga", 0.0014, 0.8346, 0.5326], ["Ga", 0.9974, 0.3312, 0.5327], ["N", 0.0, 0.5, 0.5194], ["N", 0.1667, 0.8333, 0.5194], ["N", 0.0, 0.0, 0.5194], ["N", 0.1667, 0.3333, 0.5194], ["N", 0.3333, 0.6667, 0.5194], ["N", 0.3333, 0.1667, 0.5194], ["N", 0.5, 0.5, 0.5194], ["N", 0.6667, 0.8333, 0.5194], ["N", 0.5, 0.0, 0.5194], ["N", 0.6667, 0.3333, 0.5194], ["N", 0.8333, 0.6667, 0.5194], ["N", 0.8333, 0.1667, 0.5194], ["Ga", 0.0, 0.5, 0.4784], ["Ga", 0.1667, 0.8333, 0.4784], ["Ga", 0.0, 0.0, 0.4784], ["Ga", 0.1667, 0.3333, 0.4784], ["Ga", 0.3333, 0.6667, 0.4784], ["Ga", 0.3333, 0.1667, 0.4784], ["Ga", 0.5, 0.5, 0.4784], ["Ga", 0.6667, 0.8333, 0.4784], ["Ga", 0.5, 0.0, 0.4784], ["Ga", 0.6667, 0.3333, 0.4784], ["Ga", 0.8333, 0.6667, 0.4784], ["Ga", 0.8333, 0.1667, 0.4784], ["N", 0.1667, 0.6667, 0.465], ["N", 0.3333, 1.0, 0.465], ["N", 0.1667, 0.1667, 0.465], ["N", 0.3333, 0.5, 0.465], ["N", 0.5, 0.8333, 0.465], ["N", 0.5, 0.3333, 0.465], ["N", 0.6667, 0.6667, 0.465], ["N", 0.8333, 1.0, 0.465], ["N", 0.6667, 0.1667, 0.465], ["N", 0.8333, 0.5, 0.465], ["N", 0.0, 0.8333, 0.465], ["N", 1.0, 0.3333, 0.465], ["Ga", 0.1667, 0.6667, 0.4241], ["Ga", 0.3333, 1.0, 0.4241], ["Ga", 0.1667, 0.1667, 0.4241], ["Ga", 0.3333, 0.5, 0.4241], ["Ga", 0.5, 0.8333, 0.4241], ["Ga", 0.5, 0.3333, 0.4241], ["Ga", 0.6667, 0.6667, 0.4241], ["Ga", 0.8333, 1.0, 0.4241], ["Ga", 0.6667, 0.1667, 0.4241], ["Ga", 0.8333, 0.5, 0.4241], ["Ga", 0.0, 0.8333, 0.4241], ["Ga", 1.0, 0.3333, 0.4241], ["N", 0.0, 0.5, 0.4107], ["N", 0.1667, 0.8333, 0.4107], ["N", 0.0, 0.0, 0.4107], ["N", 0.1667, 0.3333, 0.4107], ["N", 0.3333, 0.6667, 0.4107], ["N", 0.3333, 0.1667, 0.4107], ["N", 0.5, 0.5, 0.4107], ["N", 0.6667, 0.8333, 0.4107], ["N", 0.5, 0.0, 0.4107], ["N", 0.6667, 0.3333, 0.4107], ["N", 0.8333, 0.6667, 0.4107], ["N", 0.8333, 0.1667, 0.4107], ["Ga", 0.0, 0.5, 0.3697], ["Ga", 0.1667, 0.8333, 0.3697], ["Ga", 0.0, 0.0, 0.3697], ["Ga", 0.1667, 0.3333, 0.3697], ["Ga", 0.3333, 0.6667, 0.3697], ["Ga", 0.3333, 0.1667, 0.3697], ["Ga", 0.5, 0.5, 0.3697], ["Ga", 0.6667, 0.8333, 0.3697], ["Ga", 0.5, 0.0, 0.3697], ["Ga", 0.6667, 0.3333, 0.3697], ["Ga", 0.8333, 0.6667, 0.3697], ["Ga", 0.8333, 0.1667, 0.3697], ["N", 0.1667, 0.6667, 0.3563], ["N", 0.3333, 1.0, 0.3563], ["N", 0.1667, 0.1667, 0.3563], ["N", 0.3333, 0.5, 0.3563], ["N", 0.5, 0.8333, 0.3563], ["N", 0.5, 0.3333, 0.3563], ["N", 0.6667, 0.6667, 0.3563], ["N", 0.8333, 1.0, 0.3563], ["N", 0.6667, 0.1667, 0.3563], ["N", 0.8333, 0.5, 0.3563], ["N", 0.0, 0.8333, 0.3563], ["N", 1.0, 0.3333, 0.3563], ["H", 0.3333, 1.0, 0.335], ["H", 0.1667, 0.1667, 0.335], ["H", 0.3333, 0.5, 0.335], ["H", 0.5, 0.8333, 0.335], ["H", 0.6667, 0.6667, 0.335], ["H", 0.6667, 0.1667, 0.335], ["H", 0.8333, 0.5, 0.335], ["H", 0.0, 0.8333, 0.335], ["H", 1.0, 0.3333, 0.335], ["Ga", 0.9975, 0.4981, 0.0008], ["Ga", 0.1743, 0.8482, 0.9987], ["Ga", 0.0117, 0.9952, 0.0014], ["Ga", 0.1604, 0.3284, 0.9999], ["Ga", 0.3314, 0.6651, 0.999], ["Ga", 0.3367, 0.175, 0.0005], ["Ga", 0.4946, 0.4987, 0.0047], ["Ga", 0.6633, 0.8378, 0.0019], ["Ga", 0.4827, 0.9939, 0.0015], ["Ga", 0.6636, 0.3296, 0.9992], ["Ga", 0.8331, 0.6623, 0.001], ["Ga", 0.828, 0.1638, 0.9996], ["N", 0.1668, 0.671, 0.0113], ["N", 0.329, 0.0093, 0.016], ["N", 0.1672, 0.1675, 0.0141], ["N", 0.3273, 0.4963, 0.0138], ["N", 0.4977, 0.8334, 0.0135], ["N", 0.5044, 0.3395, 0.0148], ["N", 0.6647, 0.6691, 0.0108], ["N", 0.8384, 0.9968, 0.0115], ["N", 0.6573, 0.1597, 0.0128], ["N", 0.8292, 0.4962, 0.0142], ["N", 0.9962, 0.8234, 0.0149], ["N", 0.9946, 0.3294, 0.0133], ["Ga", 0.1664, 0.6678, 0.0535], ["Ga", 0.3321, 0.0009, 0.0556], ["Ga", 0.1676, 0.1672, 0.0546], ["Ga", 0.3311, 0.4991, 0.0549], ["Ga", 0.4991, 0.8334, 0.0548], ["Ga", 0.5008, 0.3327, 0.0553], ["Ga", 0.6677, 0.6673, 0.0549], ["Ga", 0.8352, 0.0006, 0.0542], ["Ga", 0.6653, 0.1662, 0.0541], ["Ga", 0.8328, 0.499, 0.0546], ["Ga", 0.0003, 0.832, 0.055], ["Ga", 0.9994, 0.333, 0.0542], ["N", 0.0, 0.5, 0.0677], ["N", 0.1667, 0.8333, 0.0677], ["N", 0.0, 0.0, 0.0677], ["N", 0.1667, 0.3333, 0.0677], ["N", 0.3333, 0.6667, 0.0677], ["N", 0.3333, 0.1667, 0.0677], ["N", 0.5, 0.5, 0.0677], ["N", 0.6667, 0.8333, 0.0677], ["N", 0.5, 0.0, 0.0677], ["N", 0.6667, 0.3333, 0.0677], ["N", 0.8333, 0.6667, 0.0677], ["N", 0.8333, 0.1667, 0.0677], ["Ga", 0.0, 0.5, 0.1087], ["Ga", 0.1667, 0.8333, 0.1087], ["Ga", 0.0, 0.0, 0.1087], ["Ga", 0.1667, 0.3333, 0.1087], ["Ga", 0.3333, 0.6667, 0.1087], ["Ga", 0.3333, 0.1667, 0.1087], ["Ga", 0.5, 0.5, 0.1087], ["Ga", 0.6667, 0.8333, 0.1087], ["Ga", 0.5, 0.0, 0.1087], ["Ga", 0.6667, 0.3333, 0.1087], ["Ga", 0.8333, 0.6667, 0.1087], ["Ga", 0.8333, 0.1667, 0.1087], ["N", 0.1667, 0.6667, 0.1221], ["N", 0.3333, 1.0, 0.1221], ["N", 0.1667, 0.1667, 0.1221], ["N", 0.3333, 0.5, 0.1221], ["N", 0.5, 0.8333, 0.1221], ["N", 0.5, 0.3333, 0.1221], ["N", 0.6667, 0.6667, 0.1221], ["N", 0.8333, 1.0, 0.1221], ["N", 0.6667, 0.1667, 0.1221], ["N", 0.8333, 0.5, 0.1221], ["N", 0.0, 0.8333, 0.1221], ["N", 1.0, 0.3333, 0.1221], ["Ga", 0.1667, 0.6667, 0.163], ["Ga", 0.3333, 1.0, 0.163], ["Ga", 0.1667, 0.1667, 0.163], ["Ga", 0.3333, 0.5, 0.163], ["Ga", 0.5, 0.8333, 0.163], ["Ga", 0.5, 0.3333, 0.163], ["Ga", 0.6667, 0.6667, 0.163], ["Ga", 0.8333, 1.0, 0.163], ["Ga", 0.6667, 0.1667, 0.163], ["Ga", 0.8333, 0.5, 0.163], ["Ga", 0.0, 0.8333, 0.163], ["Ga", 1.0, 0.3333, 0.163], ["N", 0.0, 0.5, 0.1764], ["N", 0.1667, 0.8333, 0.1764], ["N", 0.0, 0.0, 0.1764], ["N", 0.1667, 0.3333, 0.1764], ["N", 0.3333, 0.6667, 0.1764], ["N", 0.3333, 0.1667, 0.1764], ["N", 0.5, 0.5, 0.1764], ["N", 0.6667, 0.8333, 0.1764], ["N", 0.5, 0.0, 0.1764], ["N", 0.6667, 0.3333, 0.1764], ["N", 0.8333, 0.6667, 0.1764], ["N", 0.8333, 0.1667, 0.1764], ["Ga", 0.0, 0.5, 0.2174], ["Ga", 0.1667, 0.8333, 0.2174], ["Ga", 0.0, 0.0, 0.2174], ["Ga", 0.1667, 0.3333, 0.2174], ["Ga", 0.3333, 0.6667, 0.2174], ["Ga", 0.3333, 0.1667, 0.2174], ["Ga", 0.5, 0.5, 0.2174], ["Ga", 0.6667, 0.8333, 0.2174], ["Ga", 0.5, 0.0, 0.2174], ["Ga", 0.6667, 0.3333, 0.2174], ["Ga", 0.8333, 0.6667, 0.2174], ["Ga", 0.8333, 0.1667, 0.2174], ["N", 0.1667, 0.6667, 0.2308], ["N", 0.3333, 1.0, 0.2308], ["N", 0.1667, 0.1667, 0.2308], ["N", 0.3333, 0.5, 0.2308], ["N", 0.5, 0.8333, 0.2308], ["N", 0.5, 0.3333, 0.2308], ["N", 0.6667, 0.6667, 0.2308], ["N", 0.8333, 1.0, 0.2308], ["N", 0.6667, 0.1667, 0.2308], ["N", 0.8333, 0.5, 0.2308], ["N", 0.0, 0.8333, 0.2308], ["N", 1.0, 0.3333, 0.2308], ["H", 0.3333, 1.0, 0.2521], ["H", 0.1667, 0.1667, 0.2521], ["H", 0.3333, 0.5, 0.2521], ["H", 0.5, 0.8333, 0.2521], ["H", 0.6667, 0.6667, 0.2521], ["H", 0.6667, 0.1667, 0.2521], ["H", 0.8333, 0.5, 0.2521], ["H", 0.0, 0.8333, 0.2521], ["H", 1.0, 0.3333, 0.2521], ["N", 0.6191, 0.8782, 0.68], ["N", 0.1784, 0.7349, 0.7431], ["O", 0.1421, 0.1554, 0.8235], ["O", 0.8394, 0.6383, 0.9611], ["Si", 0.0824, 0.0864, 0.8555], ["Si", 0.2728, 0.7374, 0.8875], ["Si", 0.4455, 0.7313, 0.9371], ["O", 0.2164, 0.9426, 0.8273], ["Si", 0.1375, 0.6009, 0.7671], ["Si", 0.5223, 0.0896, 0.7042], ["Si", 0.3693, 0.0376, 0.8137], ["O", 0.5573, 0.3518, 0.6665], ["Si", 0.6844, 0.6597, 0.637], ["Si", 0.0219, 0.66, 0.8039], ["Si", 0.8679, 0.7227, 0.6856], ["N", 0.3532, 0.7973, 0.9198], ["O", 0.6644, 0.159, 0.7227], ["Si", 0.8087, 0.1126, 0.88], ["N", 0.4776, 0.2405, 0.9108], ["O", 0.2085, 0.4075, 0.7139], ["Si", 0.858, 0.3297, 0.7888], ["O", 0.7146, 0.6568, 0.6699], ["N", 0.828, 0.3808, 0.6592], ["Si", 0.9282, 0.4746, 0.6854], ["Si", 0.2512, 0.8394, 0.7698], ["Si", 0.3771, 0.2903, 0.8937], ["O", 0.8575, 0.5414, 0.9183], ["O", 0.0087, 0.6852, 0.8372], ["O", 0.144, 0.2987, 0.963], ["O", 0.3581, 0.9956, 0.7799], ["Si", 0.0, 0.1252, 0.6448], ["O", 0.6416, 0.4529, 0.8327], ["O", 0.9956, 0.831, 0.9228], ["Si", 0.1183, 0.9749, 0.9365], ["O", 0.1069, 0.9591, 0.9707], ["O", 0.0879, 0.2218, 0.6706], ["Si", 0.8568, 0.6854, 0.9265], ["O", 0.5448, 0.4761, 0.9413], ["O", 0.0921, 0.5527, 0.6744], ["O", 0.2635, 0.9844, 0.9274], ["Si", 0.1206, 0.9288, 0.6478], ["Si", 0.6735, 0.9284, 0.6441], ["O", 0.9544, 0.7422, 0.7879], ["O", 0.1519, 0.5727, 0.8904], ["Si", 0.5232, 0.9122, 0.8469], ["Si", 0.8534, 0.7968, 0.7761], ["O", 0.1229, 0.3874, 0.8547], ["Si", 0.5874, 0.3451, 0.8061], ["O", 0.3247, 0.2869, 0.69], ["O", 0.0586, 0.3219, 0.913], ["O", 0.3917, 0.4191, 0.8325], ["O", 0.4399, 0.923, 0.7088], ["N", 0.6738, 0.3453, 0.9596], ["Si", 0.378, 0.9432, 0.9372], ["O", 0.891, 0.5968, 0.6978], ["N", 0.4213, 0.2099, 0.8155], ["O", 0.9466, 0.9393, 0.7587], ["O", 0.0075, 0.2165, 0.6176], ["O", 0.4452, 0.5044, 0.7445], ["Si", 0.4936, 0.3426, 0.6359], ["Si", 0.7903, 0.9563, 0.6911], ["Si", 0.9667, 0.9964, 0.7267], ["N", 0.6564, 0.0346, 0.62], ["Si", 0.1463, 0.2665, 0.9308], ["O", 0.5722, 0.1321, 0.6718], ["O", 0.6029, 0.2877, 0.6229], ["O", 0.9955, 0.8017, 0.6637], ["O", 0.5283, 0.6341, 0.792], ["O", 0.0312, 0.9213, 0.8608], ["O", 0.2267, 0.5249, 0.7602], ["O", 0.0568, 0.0207, 0.6302], ["O", 0.212, 0.5912, 0.622], ["O", 0.8561, 0.2466, 0.7608], ["Si", 0.627, 0.749, 0.815], ["O", 0.3673, 0.6352, 0.9635], ["N", 0.9389, 0.1059, 0.8595], ["Si", 0.5677, 0.5582, 0.7673], ["O", 0.4059, 0.6769, 0.7161], ["O", 0.474, 0.0109, 0.832], ["N", 0.8694, 0.082, 0.7182], ["O", 0.3421, 0.2403, 0.6236], ["N", 0.5094, 0.46, 0.8829], ["Si", 0.6615, 0.2867, 0.6574], ["O", 0.785, 0.8301, 0.8031], ["Si", 0.2263, 0.3522, 0.6838], ["O", 0.571, 0.8542, 0.8208], ["Si", 0.2287, 0.5919, 0.6557], ["O", 0.3905, 0.2169, 0.9643], ["O", 0.6565, 0.0149, 0.8657], ["O", 0.7756, 0.0571, 0.912], ["Si", 0.543, 0.5039, 0.8487], ["N", 0.9739, 0.5056, 0.7852], ["O", 0.1901, 0.8772, 0.6252], ["Si", 0.3074, 0.2493, 0.8331], ["O", 0.7254, 0.6755, 0.7576], ["O", 0.6004, 0.8608, 0.9503], ["O", 0.5411, 0.5038, 0.6255], ["O", 0.2272, 0.031, 0.6715], ["O", 0.1354, 0.0757, 0.7203], ["N", 0.8423, 0.0191, 0.6575], ["Si", 0.2716, 0.1273, 0.6995], ["N", 0.2599, 0.1921, 0.8676], ["Si", 0.0573, 0.4046, 0.8851], ["Si", 0.1117, 0.8389, 0.8513], ["O", 0.3986, 0.7835, 0.8645], ["O", 0.8147, 0.6632, 0.6216], ["O", 0.0882, 0.097, 0.9267], ["O", 0.5473, 0.0537, 0.9363], ["Si", 0.9678, 0.2641, 0.8442], ["O", 0.5733, 0.4239, 0.7788], ["O", 0.9182, 0.3698, 0.7119], ["O", 0.7274, 0.6876, 0.9122], ["O", 0.3518, 0.7445, 0.6658], ["O", 0.7896, 0.1209, 0.9632], ["Si", 0.5621, 0.563, 0.9122], ["N", 0.6408, 0.779, 0.6267], ["O", 0.3507, 0.9, 0.9708], ["O", 0.4782, 0.6474, 0.9139], ["O", 0.9149, 0.2666, 0.8134], ["N", 0.1961, 0.722, 0.7963], ["O", 0.6158, 0.6707, 0.8445], ["Si", 0.4531, 0.8009, 0.693], ["O", 0.406, 0.1314, 0.7141], ["O", 0.285, 0.481, 0.6621], ["N", 0.8828, 0.2922, 0.873], ["O", 0.1905, 0.818, 0.8776], ["O", 0.2957, 0.3402, 0.9158], ["O", 0.9651, 0.4796, 0.9631], ["Si", 0.8316, 0.2165, 0.7271], ["Si", 0.3223, 0.5323, 0.7334], ["Si", 0.6816, 0.0293, 0.9397], ["O", 0.7027, 0.2992, 0.7988], ["Si", 0.5188, 0.3111, 0.9429], ["Si", 0.8312, 0.4764, 0.9501], ["N", 0.8665, 0.8597, 0.7042]]}, "structure_after_r2scan": {"lattice_angstrom": [[9.567, 5.524, 0.0], [-9.567, 5.524, 0.0], [0.0, 0.0, 47.791]], "sites_fractional": [["Ga", 0.0032, 0.5022, 0.5831], ["Ga", 0.1748, 0.841, 0.5875], ["Ga", 0.0037, 0.9987, 0.5871], ["Ga", 0.1473, 0.3187, 0.5876], ["Ga", 0.3203, 0.6573, 0.589], ["Ga", 0.3368, 0.171, 0.5872], ["Ga", 0.4999, 0.5002, 0.5846], ["Ga", 0.6604, 0.8261, 0.5884], ["Ga", 0.5224, 0.0024, 0.5908], ["Ga", 0.6661, 0.3277, 0.5847], ["Ga", 0.833, 0.6674, 0.5842], ["Ga", 0.8192, 0.1484, 0.5933], ["N", 0.1652, 0.6718, 0.5729], ["N", 0.3477, 0.0071, 0.5758], ["N", 0.1671, 0.1641, 0.5736], ["N", 0.3242, 0.4901, 0.576], ["N", 0.4901, 0.822, 0.5749], ["N", 0.5025, 0.3355, 0.5725], ["N", 0.6637, 0.6641, 0.5717], ["N", 0.8341, 0.9936, 0.5751], ["N", 0.6721, 0.1685, 0.5723], ["N", 0.8336, 0.4984, 0.5738], ["N", 0.0047, 0.835, 0.5737], ["N", 0.9913, 0.3317, 0.5736], ["Ga", 0.1675, 0.6685, 0.5323], ["Ga", 0.3375, 0.0019, 0.5342], ["Ga", 0.1668, 0.1663, 0.5328], ["Ga", 0.3315, 0.4988, 0.5336], ["Ga", 0.4984, 0.8322, 0.5339], ["Ga", 0.5001, 0.3334, 0.5322], ["Ga", 0.666, 0.6674, 0.532], ["Ga", 0.8333, 0.9998, 0.534], ["Ga", 0.6677, 0.1659, 0.5328], ["Ga", 0.8328, 0.4992, 0.5323], ["Ga", 0.0015, 0.8347, 0.5328], ["Ga", 0.9974, 0.3314, 0.533], ["N", 0.0, 0.5, 0.5194], ["N", 0.1667, 0.8333, 0.5194], ["N", 0.0, 0.0, 0.5194], ["N", 0.1667, 0.3333, 0.5194], ["N", 0.3333, 0.6667, 0.5194], ["N", 0.3333, 0.1667, 0.5194], ["N", 0.5, 0.5, 0.5194], ["N", 0.6667, 0.8333, 0.5194], ["N", 0.5, 0.0, 0.5194], ["N", 0.6667, 0.3333, 0.5194], ["N", 0.8333, 0.6667, 0.5194], ["N", 0.8333, 0.1667, 0.5194], ["Ga", 0.0, 0.5, 0.4784], ["Ga", 0.1667, 0.8333, 0.4784], ["Ga", 0.0, 0.0, 0.4784], ["Ga", 0.1667, 0.3333, 0.4784], ["Ga", 0.3333, 0.6667, 0.4784], ["Ga", 0.3333, 0.1667, 0.4784], ["Ga", 0.5, 0.5, 0.4784], ["Ga", 0.6667, 0.8333, 0.4784], ["Ga", 0.5, 0.0, 0.4784], ["Ga", 0.6667, 0.3333, 0.4784], ["Ga", 0.8333, 0.6667, 0.4784], ["Ga", 0.8333, 0.1667, 0.4784], ["N", 0.1667, 0.6667, 0.465], ["N", 0.3333, 1.0, 0.465], ["N", 0.1667, 0.1667, 0.465], ["N", 0.3333, 0.5, 0.465], ["N", 0.5, 0.8333, 0.465], ["N", 0.5, 0.3333, 0.465], ["N", 0.6667, 0.6667, 0.465], ["N", 0.8333, 1.0, 0.465], ["N", 0.6667, 0.1667, 0.465], ["N", 0.8333, 0.5, 0.465], ["N", 0.0, 0.8333, 0.465], ["N", 1.0, 0.3333, 0.465], ["Ga", 0.1667, 0.6667, 0.4241], ["Ga", 0.3333, 1.0, 0.4241], ["Ga", 0.1667, 0.1667, 0.4241], ["Ga", 0.3333, 0.5, 0.4241], ["Ga", 0.5, 0.8333, 0.4241], ["Ga", 0.5, 0.3333, 0.4241], ["Ga", 0.6667, 0.6667, 0.4241], ["Ga", 0.8333, 1.0, 0.4241], ["Ga", 0.6667, 0.1667, 0.4241], ["Ga", 0.8333, 0.5, 0.4241], ["Ga", 0.0, 0.8333, 0.4241], ["Ga", 1.0, 0.3333, 0.4241], ["N", 0.0, 0.5, 0.4107], ["N", 0.1667, 0.8333, 0.4107], ["N", 0.0, 0.0, 0.4107], ["N", 0.1667, 0.3333, 0.4107], ["N", 0.3333, 0.6667, 0.4107], ["N", 0.3333, 0.1667, 0.4107], ["N", 0.5, 0.5, 0.4107], ["N", 0.6667, 0.8333, 0.4107], ["N", 0.5, 0.0, 0.4107], ["N", 0.6667, 0.3333, 0.4107], ["N", 0.8333, 0.6667, 0.4107], ["N", 0.8333, 0.1667, 0.4107], ["Ga", 0.0, 0.5, 0.3697], ["Ga", 0.1667, 0.8333, 0.3697], ["Ga", 0.0, 0.0, 0.3697], ["Ga", 0.1667, 0.3333, 0.3697], ["Ga", 0.3333, 0.6667, 0.3697], ["Ga", 0.3333, 0.1667, 0.3697], ["Ga", 0.5, 0.5, 0.3697], ["Ga", 0.6667, 0.8333, 0.3697], ["Ga", 0.5, 0.0, 0.3697], ["Ga", 0.6667, 0.3333, 0.3697], ["Ga", 0.8333, 0.6667, 0.3697], ["Ga", 0.8333, 0.1667, 0.3697], ["N", 0.1667, 0.6667, 0.3563], ["N", 0.3333, 1.0, 0.3563], ["N", 0.1667, 0.1667, 0.3563], ["N", 0.3333, 0.5, 0.3563], ["N", 0.5, 0.8333, 0.3563], ["N", 0.5, 0.3333, 0.3563], ["N", 0.6667, 0.6667, 0.3563], ["N", 0.8333, 1.0, 0.3563], ["N", 0.6667, 0.1667, 0.3563], ["N", 0.8333, 0.5, 0.3563], ["N", 0.0, 0.8333, 0.3563], ["N", 1.0, 0.3333, 0.3563], ["H", 0.3333, 1.0, 0.335], ["H", 0.1667, 0.1667, 0.335], ["H", 0.3333, 0.5, 0.335], ["H", 0.5, 0.8333, 0.335], ["H", 0.6667, 0.6667, 0.335], ["H", 0.6667, 0.1667, 0.335], ["H", 0.8333, 0.5, 0.335], ["H", 0.0, 0.8333, 0.335], ["H", 1.0, 0.3333, 0.335], ["Ga", 0.0005, 0.5006, 0.0005], ["Ga", 0.1777, 0.8508, 0.9978], ["Ga", 0.0135, 0.9967, 0.0008], ["Ga", 0.1634, 0.3303, 0.9994], ["Ga", 0.3338, 0.6677, 0.9989], ["Ga", 0.3395, 0.1764, 0.0002], ["Ga", 0.4967, 0.5006, 0.0023], ["Ga", 0.6642, 0.8401, 0.9994], ["Ga", 0.4834, 0.9955, 0.0007], ["Ga", 0.6662, 0.3324, 0.9986], ["Ga", 0.8356, 0.6648, 0.0006], ["Ga", 0.8303, 0.1654, 0.9994], ["N", 0.1693, 0.6727, 0.0115], ["N", 0.3308, 0.0105, 0.0161], ["N", 0.1693, 0.1689, 0.0139], ["N", 0.3302, 0.4983, 0.0135], ["N", 0.5003, 0.836, 0.0133], ["N", 0.5072, 0.3432, 0.0145], ["N", 0.6662, 0.6714, 0.0103], ["N", 0.8392, 0.9975, 0.0114], ["N", 0.6594, 0.1612, 0.0125], ["N", 0.832, 0.4987, 0.0142], ["N", 0.9988, 0.8255, 0.0147], ["N", 0.9973, 0.3312, 0.0131], ["Ga", 0.1669, 0.6683, 0.0532], ["Ga", 0.3324, 0.0011, 0.0553], ["Ga", 0.1677, 0.1673, 0.0543], ["Ga", 0.332, 0.4993, 0.0544], ["Ga", 0.4998, 0.8339, 0.0543], ["Ga", 0.5011, 0.3338, 0.0547], ["Ga", 0.6672, 0.6676, 0.0541], ["Ga", 0.8348, 0.9999, 0.0536], ["Ga", 0.6651, 0.166, 0.0536], ["Ga", 0.8329, 0.4992, 0.0543], ["Ga", 0.0006, 0.8321, 0.0547], ["Ga", 0.9998, 0.3331, 0.054], ["N", 0.0, 0.5, 0.0677], ["N", 0.1667, 0.8333, 0.0677], ["N", 0.0, 0.0, 0.0677], ["N", 0.1667, 0.3333, 0.0677], ["N", 0.3333, 0.6667, 0.0677], ["N", 0.3333, 0.1667, 0.0677], ["N", 0.5, 0.5, 0.0677], ["N", 0.6667, 0.8333, 0.0677], ["N", 0.5, 0.0, 0.0677], ["N", 0.6667, 0.3333, 0.0677], ["N", 0.8333, 0.6667, 0.0677], ["N", 0.8333, 0.1667, 0.0677], ["Ga", 0.0, 0.5, 0.1087], ["Ga", 0.1667, 0.8333, 0.1087], ["Ga", 0.0, 0.0, 0.1087], ["Ga", 0.1667, 0.3333, 0.1087], ["Ga", 0.3333, 0.6667, 0.1087], ["Ga", 0.3333, 0.1667, 0.1087], ["Ga", 0.5, 0.5, 0.1087], ["Ga", 0.6667, 0.8333, 0.1087], ["Ga", 0.5, 0.0, 0.1087], ["Ga", 0.6667, 0.3333, 0.1087], ["Ga", 0.8333, 0.6667, 0.1087], ["Ga", 0.8333, 0.1667, 0.1087], ["N", 0.1667, 0.6667, 0.1221], ["N", 0.3333, 1.0, 0.1221], ["N", 0.1667, 0.1667, 0.1221], ["N", 0.3333, 0.5, 0.1221], ["N", 0.5, 0.8333, 0.1221], ["N", 0.5, 0.3333, 0.1221], ["N", 0.6667, 0.6667, 0.1221], ["N", 0.8333, 1.0, 0.1221], ["N", 0.6667, 0.1667, 0.1221], ["N", 0.8333, 0.5, 0.1221], ["N", 0.0, 0.8333, 0.1221], ["N", 1.0, 0.3333, 0.1221], ["Ga", 0.1667, 0.6667, 0.163], ["Ga", 0.3333, 1.0, 0.163], ["Ga", 0.1667, 0.1667, 0.163], ["Ga", 0.3333, 0.5, 0.163], ["Ga", 0.5, 0.8333, 0.163], ["Ga", 0.5, 0.3333, 0.163], ["Ga", 0.6667, 0.6667, 0.163], ["Ga", 0.8333, 1.0, 0.163], ["Ga", 0.6667, 0.1667, 0.163], ["Ga", 0.8333, 0.5, 0.163], ["Ga", 0.0, 0.8333, 0.163], ["Ga", 1.0, 0.3333, 0.163], ["N", 0.0, 0.5, 0.1764], ["N", 0.1667, 0.8333, 0.1764], ["N", 0.0, 0.0, 0.1764], ["N", 0.1667, 0.3333, 0.1764], ["N", 0.3333, 0.6667, 0.1764], ["N", 0.3333, 0.1667, 0.1764], ["N", 0.5, 0.5, 0.1764], ["N", 0.6667, 0.8333, 0.1764], ["N", 0.5, 0.0, 0.1764], ["N", 0.6667, 0.3333, 0.1764], ["N", 0.8333, 0.6667, 0.1764], ["N", 0.8333, 0.1667, 0.1764], ["Ga", 0.0, 0.5, 0.2174], ["Ga", 0.1667, 0.8333, 0.2174], ["Ga", 0.0, 0.0, 0.2174], ["Ga", 0.1667, 0.3333, 0.2174], ["Ga", 0.3333, 0.6667, 0.2174], ["Ga", 0.3333, 0.1667, 0.2174], ["Ga", 0.5, 0.5, 0.2174], ["Ga", 0.6667, 0.8333, 0.2174], ["Ga", 0.5, 0.0, 0.2174], ["Ga", 0.6667, 0.3333, 0.2174], ["Ga", 0.8333, 0.6667, 0.2174], ["Ga", 0.8333, 0.1667, 0.2174], ["N", 0.1667, 0.6667, 0.2308], ["N", 0.3333, 1.0, 0.2308], ["N", 0.1667, 0.1667, 0.2308], ["N", 0.3333, 0.5, 0.2308], ["N", 0.5, 0.8333, 0.2308], ["N", 0.5, 0.3333, 0.2308], ["N", 0.6667, 0.6667, 0.2308], ["N", 0.8333, 1.0, 0.2308], ["N", 0.6667, 0.1667, 0.2308], ["N", 0.8333, 0.5, 0.2308], ["N", 0.0, 0.8333, 0.2308], ["N", 1.0, 0.3333, 0.2308], ["H", 0.3333, 1.0, 0.2521], ["H", 0.1667, 0.1667, 0.2521], ["H", 0.3333, 0.5, 0.2521], ["H", 0.5, 0.8333, 0.2521], ["H", 0.6667, 0.6667, 0.2521], ["H", 0.6667, 0.1667, 0.2521], ["H", 0.8333, 0.5, 0.2521], ["H", 0.0, 0.8333, 0.2521], ["H", 1.0, 0.3333, 0.2521], ["N", 0.6245, 0.8781, 0.68], ["N", 0.1914, 0.7291, 0.7415], ["O", 0.1537, 0.1609, 0.8234], ["O", 0.8456, 0.6432, 0.961], ["Si", 0.095, 0.0907, 0.8554], ["Si", 0.2901, 0.7481, 0.8866], ["Si", 0.4545, 0.7362, 0.9369], ["O", 0.2247, 0.945, 0.8257], ["Si", 0.1482, 0.5987, 0.7668], ["Si", 0.5286, 0.0888, 0.7041], ["Si", 0.3764, 0.0368, 0.8114], ["O", 0.5658, 0.3545, 0.6665], ["Si", 0.6871, 0.6583, 0.6374], ["Si", 0.0356, 0.6611, 0.8035], ["Si", 0.8727, 0.7208, 0.6856], ["N", 0.3692, 0.8085, 0.9192], ["O", 0.6703, 0.156, 0.7226], ["Si", 0.8199, 0.123, 0.8795], ["N", 0.4851, 0.2329, 0.9111], ["O", 0.2207, 0.4072, 0.7137], ["Si", 0.8703, 0.33, 0.7888], ["O", 0.7185, 0.6547, 0.6701], ["N", 0.8351, 0.3814, 0.6581], ["Si", 0.9334, 0.4725, 0.6849], ["Si", 0.2614, 0.8369, 0.7678], ["Si", 0.3916, 0.2865, 0.8935], ["O", 0.8649, 0.5472, 0.9181], ["O", 0.0211, 0.6889, 0.8366], ["O", 0.1624, 0.3097, 0.9625], ["O", 0.3617, 0.9956, 0.7774], ["Si", 0.0043, 0.1241, 0.6448], ["O", 0.652, 0.447, 0.8332], ["O", 0.9952, 0.8366, 0.9222], ["Si", 0.1204, 0.9779, 0.9361], ["O", 0.1077, 0.9607, 0.9703], ["O", 0.0923, 0.2216, 0.6703], ["Si", 0.86, 0.6889, 0.9262], ["O", 0.5456, 0.4722, 0.9419], ["O", 0.0972, 0.5512, 0.6741], ["O", 0.2618, 0.9796, 0.9273], ["Si", 0.1241, 0.9262, 0.6478], ["Si", 0.6772, 0.9277, 0.6444], ["O", 0.9693, 0.7422, 0.7865], ["O", 0.1706, 0.5833, 0.8896], ["Si", 0.5396, 0.9204, 0.8455], ["Si", 0.8667, 0.7962, 0.7756], ["O", 0.1391, 0.3963, 0.8542], ["Si", 0.5994, 0.3438, 0.806], ["O", 0.331, 0.2843, 0.6879], ["O", 0.0762, 0.3349, 0.9129], ["O", 0.4061, 0.4196, 0.832], ["O", 0.4437, 0.9218, 0.7082], ["N", 0.6833, 0.3496, 0.9593], ["Si", 0.3827, 0.9487, 0.9374], ["O", 0.8955, 0.594, 0.6973], ["N", 0.4308, 0.2091, 0.8141], ["O", 0.9577, 0.939, 0.7581], ["O", 0.01, 0.2127, 0.6172], ["O", 0.4583, 0.5046, 0.7444], ["Si", 0.4977, 0.3413, 0.6364], ["Si", 0.796, 0.9555, 0.691], ["Si", 0.9736, 0.9963, 0.7264], ["N", 0.659, 0.031, 0.6195], ["Si", 0.1596, 0.2734, 0.9302], ["O", 0.5782, 0.1326, 0.6717], ["O", 0.6063, 0.2864, 0.6229], ["O", 0.9967, 0.7972, 0.6627], ["O", 0.5437, 0.6374, 0.7919], ["O", 0.0419, 0.9246, 0.8602], ["O", 0.2373, 0.522, 0.7601], ["O", 0.061, 0.0193, 0.6302], ["O", 0.2154, 0.5911, 0.6219], ["O", 0.8665, 0.2478, 0.7605], ["Si", 0.6441, 0.7494, 0.8152], ["O", 0.3768, 0.6432, 0.9637], ["N", 0.9531, 0.1133, 0.8601], ["Si", 0.5813, 0.5596, 0.7674], ["O", 0.4162, 0.6754, 0.7159], ["O", 0.482, 0.0047, 0.828], ["N", 0.8756, 0.0808, 0.7179], ["O", 0.3466, 0.2393, 0.6238], ["N", 0.5193, 0.4607, 0.883], ["Si", 0.668, 0.2875, 0.6574], ["O", 0.8015, 0.8296, 0.8029], ["Si", 0.2326, 0.351, 0.6834], ["O", 0.5937, 0.8585, 0.8213], ["Si", 0.2337, 0.5905, 0.6557], ["O", 0.4005, 0.2099, 0.9647], ["O", 0.6711, 0.0335, 0.8634], ["O", 0.7752, 0.061, 0.9111], ["Si", 0.556, 0.5024, 0.849], ["N", 0.9866, 0.5052, 0.7851], ["O", 0.1938, 0.8766, 0.6248], ["Si", 0.3201, 0.2501, 0.8327], ["O", 0.738, 0.6769, 0.7569], ["O", 0.6128, 0.864, 0.9508], ["O", 0.5439, 0.502, 0.6255], ["O", 0.2317, 0.0269, 0.6714], ["O", 0.1423, 0.0777, 0.7194], ["N", 0.8462, 0.0179, 0.6572], ["Si", 0.2778, 0.1264, 0.6989], ["N", 0.2736, 0.1917, 0.8671], ["Si", 0.074, 0.415, 0.8845], ["Si", 0.1235, 0.8439, 0.8503], ["O", 0.418, 0.7943, 0.8642], ["O", 0.8153, 0.6606, 0.6213], ["O", 0.0931, 0.1022, 0.9269], ["O", 0.5538, 0.0557, 0.9403], ["Si", 0.9844, 0.2711, 0.8442], ["O", 0.5902, 0.4274, 0.779], ["O", 0.9223, 0.3662, 0.711], ["O", 0.7273, 0.6874, 0.9131], ["O", 0.3587, 0.7419, 0.6657], ["O", 0.8046, 0.1265, 0.9627], ["Si", 0.563, 0.559, 0.9125], ["N", 0.6435, 0.7775, 0.6268], ["O", 0.346, 0.8986, 0.9708], ["O", 0.4801, 0.6451, 0.9144], ["O", 0.9289, 0.2679, 0.8132], ["N", 0.2086, 0.7235, 0.7952], ["O", 0.6333, 0.6692, 0.8443], ["Si", 0.4586, 0.7992, 0.6932], ["O", 0.413, 0.1323, 0.7134], ["O", 0.2883, 0.4778, 0.6612], ["N", 0.9003, 0.3029, 0.8728], ["O", 0.2069, 0.8271, 0.8764], ["O", 0.3068, 0.3375, 0.9149], ["O", 0.975, 0.4892, 0.9628], ["Si", 0.8383, 0.2151, 0.7271], ["Si", 0.3343, 0.5314, 0.7336], ["Si", 0.6906, 0.0343, 0.94], ["O", 0.714, 0.2971, 0.7985], ["Si", 0.5252, 0.3065, 0.9422], ["Si", 0.839, 0.482, 0.9498], ["N", 0.8744, 0.8603, 0.7035]]}, "definitions": "The barrier for holes is the channel's valence edge less the insulator's, and that for electrons is the insulator's conduction edge less the channel's. By our own rule, the glass's valence edge passes over one filled level for every 20 anions, which in oxides usually puts it 0.2 to 0.7 eV under the highest, and with nitrogen can put it further. Its conduction edge passes over up to as many empty levels that are spread over fewer than ten atoms.", "notes_on_the_results": {"why_null": "Most of this design's stacks have no gap, so charge can cross their interfaces and pin the line-up. The mean barriers are left null, as are those of each stack with no gap."}, "run_times": ["r²SCAN and HSE06 on the channel's crystal (4 atoms): 11 s on 16 vCPUs (Intel Xeon).", "melt, quench and vibrations of the glass with PET-MAD, 6 runs (121 atoms): 1,526 to 1,768 s each on 4 vCPUs (Intel Xeon).", "r²SCAN relaxation of the glass in the DFT code, 6 runs (121 atoms): 119 to 493 s each on 16 vCPUs (AMD EPYC, Intel Xeon).", "levels of the glass in the DFT code, once with HSE06 and twice with dielectric-dependent PBE0, 6 runs (121 atoms): 172 to 542 s each on 16 vCPUs (AMD EPYC, Intel Xeon).", "melt and quench of the insulator on the channel with PET-MAD, 10 runs (303 atoms): 851 to 1,720 s each on 16 vCPUs (AMD EPYC, Intel Xeon).", "r²SCAN relaxation of the stack in the DFT code, 10 runs (393 atoms): 358 to 1,155 s each on 16 vCPUs (AMD EPYC, Intel Xeon)."]}